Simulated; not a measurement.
{"subject": "Segregation of S in place of Ni to the Σ7 (321)[-111] symmetric tilt boundary of NiAl (CsCl type)", "series": ["Guests in place of Ni at the Σ7 (321)[-111] symmetric tilt boundary of NiAl (CsCl type), in which the guest changes", "S in place of Ni at the grain boundaries of NiAl (CsCl type), in which the boundary changes"], "method": "Plane-wave PAW r²SCAN, at a cutoff of 480 eV, with no spin–orbit coupling, zero-point energy or entropy. The periodic cell has 204 sites and one guest for every 0.92 nm² of the boundary, 9.1 Å from its images. Its size is fixed, and its second boundary, whose atoms are held, is 13.2 Å away. The learned potential PET-MAD proposed forms at the boundary from 58 starts. r²SCAN relaxed 7 of those forms, mostly the likeliest to be lowest. The perfect crystal, in a cell of 128 sites, was searched likewise. Throughout, the perfect crystal included, the guest replaces one Ni atom. It may prefer another sort of site, which isn't compared here. A guest beside a vacancy wasn't tried, and a large one may lie lower there. Relaxations ran to 0.015 eV/Å, looser than the program's default, on 4 k-points with a Gaussian smearing of 0.25 eV. Each energy is a single point on 24 k-points, at a smearing of 0.15 eV, with a search for lower electronic states, extrapolated to no smearing. In those the program solves a few k-points and interpolates to the rest, which isn't its default, and the search's trials take a coarser mesh. The other cells' meshes are about as dense. The other methods are such single points on r²SCAN's lowest structures, scaled to their own volume of NiAl: PBEsol (360 eV, lengths × 0.9993) and RPBE (360 eV, lengths × 1.0186). Neighbours are an element's atoms up to 1.25 times as far as its nearest. A segregation energy is a form's energy less that of the guest's lowest form in the perfect crystal, so a negative one means that the boundary binds it. Whether the guest would dissolve or precipitate isn't tested.", "known_errors": "In our tests on 6 cases in conducting compounds, twice the area moved the lowest segregation energy by 0.03 eV on average (3% of the mean size, and at most 0.05 eV), and the change in the work of separation by 0.02 eV on average (2% of the mean size, and at most 0.03 eV). Harder searches on other potentials found a form over 0.05 eV lower, in the bulk or at the boundary, in 1 of 20 random cases, and on the faces in 1 of 20. The wider cells were of NiAl, RuAl and TiN, the searches were in those, ZrN and TaN, and neither had a silicide or an antisite.", "lab_check": "Too few measurements could be compared to pass or fail our segregation energies in conducting compounds. Against the only one, a loosely measured free energy in NiAl, r²SCAN bound the guest too strongly, by 438% of the measured size.", "clean_boundary": {"method": "r²SCAN", "crystal": "CsCl type", "sigma": 7, "disorientation_deg": 38.21, "energy_J_m2": 1.101, "excess_volume_A": 0.23, "work_of_separation_J_m2": 3.0, "roomiest_hole_radius_A": 1.91, "roomiest_hole_radius_in_the_bulk_A": 1.6, "repeat_in_coincidence_cells": 1, "found_by": "A search of 787 trials on interatomic potentials, ranked by the learned PET-MAD, varied the grains' slide, the boundary's number of atoms and its repeat, at the crystal's composition. r²SCAN relaxed the lowest candidates, and this is the lowest of those that ended soundly, or the simplest that ties with it."}, "in_the_perfect_crystal": [{"form": "in place of Ni", "r²SCAN": {"site_without_the_guest": {"neighbours": "8 Al at a mean 2.48 Å and 6 Ni at a mean 2.86 Å", "Voronoi_volume_A3": 11.7}, "guest_to_neighbours_A": {"Al": [2.55, 2.55, 2.55, 2.55, 2.55, 2.55, 2.55, 2.55], "Ni": [2.95, 2.95, 2.95, 2.95, 2.95, 2.95]}, "guest_Voronoi_volume_A3": 12.8, "largest_move_of_the_host_A": 0.09, "guest_Bader_charge_e": -1.79}}], "at_the_boundary": [{"form": "in place of Ni, 0.9 Å from the plane (the roomiest site)", "such_places_per_nm2": 3.26, "r²SCAN": {"site_without_the_guest": {"neighbours": "7 Al at a mean 2.55 Å and 5 Ni at a mean 2.90 Å", "Voronoi_volume_A3": 13.3}, "guest_off_that_site_A": 0.69, "guest_to_neighbours_A": {"Ni": [2.3, 2.34, 2.48], "Al": [2.38, 2.45, 2.48, 2.65]}, "guest_Voronoi_volume_A3": 14.1, "largest_move_of_the_host_A": 0.31, "guest_Bader_charge_e": -1.47, "segregation_energy_eV": -1.66}}, {"form": "in place of Ni, on the plane", "such_places_per_nm2": 3.26, "r²SCAN": {"site_without_the_guest": {"neighbours": "7 Al at a mean 2.50 Å and 6 Ni at a mean 2.92 Å", "Voronoi_volume_A3": 13.0}, "guest_off_that_site_A": 1.45, "guest_to_neighbours_A": {"Ni": [2.25, 2.3], "Al": [2.36, 2.39, 2.45, 2.52, 2.69]}, "guest_Voronoi_volume_A3": 14.0, "largest_move_of_the_host_A": 0.66, "guest_Bader_charge_e": -1.67, "segregation_energy_eV": -1.62}}, {"form": "off its site, on the plane, with one Ni site left empty 1.7 Å away", "such_places_per_nm2": 3.26, "r²SCAN": {"site_without_the_guest": {"neighbours": "7 Al at a mean 2.45 Å and 6 Ni at a mean 2.81 Å", "Voronoi_volume_A3": 11.9}, "guest_off_that_site_A": 1.72, "guest_to_neighbours_A": {"Ni": [2.16, 2.21], "Al": [2.27, 2.32, 2.51, 2.55]}, "guest_Voronoi_volume_A3": 13.5, "largest_move_of_the_host_A": 0.77, "guest_Bader_charge_e": -1.64, "segregation_energy_eV": -1.47}}, {"form": "off its site, 0.6 Å from the plane, with one Ni site (the tightest) left empty 1.8 Å away", "such_places_per_nm2": 3.26, "r²SCAN": {"site_without_the_guest": {"neighbours": "7 Al at a mean 2.41 Å and 5 Ni at a mean 2.71 Å", "Voronoi_volume_A3": 11.2}, "guest_off_that_site_A": 1.76, "guest_to_neighbours_A": {"Ni": [2.15, 2.2], "Al": [2.31, 2.4, 2.42, 2.47]}, "guest_Voronoi_volume_A3": 13.3, "largest_move_of_the_host_A": 0.94, "guest_Bader_charge_e": -1.61, "segregation_energy_eV": -1.27}}, {"form": "in place of Ni, 0.1 Å from the plane", "such_places_per_nm2": 3.26, "r²SCAN": {"site_without_the_guest": {"neighbours": "7 Al at a mean 2.48 Å and 6 Ni at a mean 2.80 Å", "Voronoi_volume_A3": 12.1}, "guest_off_that_site_A": 0.83, "guest_to_neighbours_A": {"Al": [2.23, 2.44, 2.7], "Ni": [2.24, 2.25]}, "guest_Voronoi_volume_A3": 14.0, "largest_move_of_the_host_A": 0.85, "guest_Bader_charge_e": -1.48, "segregation_energy_eV": -1.26}}, {"form": "in place of Ni, 1.2 Å from the plane", "such_places_per_nm2": 3.26, "r²SCAN": {"site_without_the_guest": {"neighbours": "7 Al at a mean 2.48 Å and 6 Ni at a mean 2.78 Å", "Voronoi_volume_A3": 11.9}, "guest_off_that_site_A": 0.97, "guest_to_neighbours_A": {"Ni": [2.15, 2.3, 2.33], "Al": [2.35, 2.57, 2.58, 2.77, 2.92]}, "guest_Voronoi_volume_A3": 13.2, "largest_move_of_the_host_A": 0.7, "guest_Bader_charge_e": -1.43, "segregation_energy_eV": -1.1}}], "lowest_form": {"segregation_energy_eV": {"r²SCAN": -1.66, "PBEsol": -1.44, "RPBE": -1.36}, "agreement": "The methods agree on the sign. In r²SCAN, PBEsol and RPBE the boundary binds the guest. They span 0.30 eV, or 18% of the largest."}, "cohesion": {"method": "The cell is parted at the weakest cut that was found for the clean boundary (others may be as weak) by 13 Å of vacuum, with a dipole correction, and relaxed. The change in the work of separation is the guest's energy on the faces less that in its lowest form at the boundary (Rice and Wang's measure), so a positive one strengthens it and a negative one embrittles it. This is ideal brittle parting, with no plasticity, and it matters only as far as the guest gathers there. r²SCAN relaxed 4 of the potential's forms on the faces.", "lab_check": "Too few measurements could be compared to pass or fail our changes to cohesion in conducting compounds. r²SCAN had the right sign for 0 of 2 guests that mechanical tests find to strengthen NiAl's boundaries, or for 2 of 2 with the guest left where the cut finds it. No other compound was checked.", "with_the_guest_in_its_lowest_form_on_or_just_under_either_face": {"form": "1.0 Å beyond the outermost plane of a face that ends in Al and Ni, with one Ni site left empty 1.9 Å away", "r²SCAN": {"site_without_the_guest": {"neighbours": "5 Al at a mean 2.41 Å and 3 Ni at a mean 2.73 Å"}, "guest_off_that_site_A": 1.91, "guest_to_neighbours_A": {"Ni": [2.26], "Al": [2.33, 2.39]}, "largest_move_of_the_host_A": 0.16, "guest_Bader_charge_e": -1.32, "change_in_work_function_eV": 0.12, "segregation_energy_eV": -4.03}, "change_in_work_of_separation_eV_per_guest": {"r²SCAN": -2.36, "PBEsol": -2.05, "RPBE": -2.14}, "at_this_coverage": {"r²SCAN": {"J_m2": -0.41, "percent_of_the_clean_work": -13.7}}, "agreement": "The methods agree on the sign. In r²SCAN, PBEsol and RPBE it lowers the work of separation of the boundary. They span 0.31 eV, or 13% of the largest."}, "with_the_guest_left_where_that_cut_finds_it": {"form": "0.3 Å beyond the outermost plane of a face that ends in Al and Ni, with one Ni site left empty 2.0 Å away", "r²SCAN": {"site_without_the_guest": {"neighbours": "7 Al at a mean 2.49 Å and 5 Ni at a mean 2.85 Å", "Voronoi_volume_A3": 14.0}, "guest_off_that_site_A": 1.98, "guest_to_neighbours_A": {"Ni": [2.32, 2.36], "Al": [2.46, 2.57, 2.71]}, "largest_move_of_the_host_A": 0.11, "guest_Bader_charge_e": -1.22, "change_in_work_function_eV": 0.03, "segregation_energy_eV": -3.62}, "change_in_work_of_separation_eV_per_guest": {"r²SCAN": -1.96, "PBEsol": -1.73, "RPBE": -1.74}, "at_this_coverage": {"r²SCAN": {"J_m2": -0.34, "percent_of_the_clean_work": -11.4}}, "agreement": "The methods agree on the sign. In r²SCAN, PBEsol and RPBE it lowers the work of this parting, which isn't the easiest. They span 0.23 eV, or 12% of the largest."}}, "structure": {"about": "The lowest form at the boundary, relaxed in r²SCAN, in Å, from the guest outwards. The boundary is normal to z.", "cell": [[8.267, -6.186, 0.0], [6.614, 6.186, 0.0], [0.0, 0.0, 26.488]], "atoms": "S 0.00 0.00 0.00; Ni 1.08 1.93 -0.64; Ni -0.43 1.72 1.52; Al 0.39 -0.60 2.27; Al 2.14 -0.31 -1.14; Al -1.45 1.90 -0.67; Ni 1.10 -2.19 0.39; Al -1.43 -2.20 0.40; Al 0.25 -2.41 -1.99; Al 2.08 1.77 1.55; Ni -2.15 -0.61 2.27; Al 0.19 1.48 -2.83; Al -3.11 -0.32 -1.13; Ni 2.87 -0.58 2.17; Al -2.93 1.70 1.53; Ni 1.13 -0.72 -3.50; Al -1.39 -0.70 -3.44; Ni -2.25 -2.48 -1.99; Ni -2.35 1.48 -2.78; Al 0.26 3.94 0.40; Ni 1.23 1.20 3.70; Al 3.56 1.92 -0.63; Ni 2.62 1.51 -2.79; Al -1.26 1.20 3.74; Ni 2.71 -2.48 -1.99; Al 3.55 -2.23 0.41; Ni -0.58 3.70 -1.95; Ni 1.35 -2.73 2.96; Ni -0.57 -4.16 -0.63; Al -1.20 -2.75 3.03; Ni -3.86 1.94 -0.62; Ni -3.80 -2.21 0.40; Ni -2.17 3.92 0.44; Ni 4.59 -0.20 -0.33; Al 0.46 3.45 3.04; Ni -0.41 -1.00 4.52; Al 1.88 3.82 -1.90; Al 1.90 -4.25 -0.62; Al 0.38 -4.46 1.50; Ni -1.96 3.46 2.97; Al 3.58 -0.71 -3.48; Al 2.09 -0.98 4.49; Al -4.60 -0.56 2.01; Ni 4.53 1.75 1.53; Ni -0.65 1.04 -5.02; Ni -0.62 -2.92 -4.23; Ni -3.83 -0.74 -3.52; Al -3.08 3.87 -1.86; Al 3.71 1.21 3.72; Ni -3.76 1.15 3.69; Ni -5.41 -0.23 -0.39; Ni -3.64 -2.70 3.01; Al -2.90 -0.98 4.53; Ni 1.05 3.31 -4.22; Al 1.86 1.06 -5.05; Al 1.87 -2.94 -4.25; Al -1.43 3.26 -4.24; Ni 0.96 -4.72 -2.77; Al 3.78 -2.76 3.03; Al -4.79 1.41 -2.73; Al 5.33 -0.56 2.03; Ni -5.39 1.73 1.52; Al 0.24 -1.16 -5.76; Al 5.14 1.41 -2.73; Ni -0.46 5.60 2.09; Al -3.11 1.05 -5.04; Al -3.09 -2.93 -4.26; Al 0.41 0.78 6.01; Ni -0.43 3.00 5.27; Al 0.42 -3.21 5.22; Ni -0.44 -5.01 3.67; Ni -2.23 -1.17 -5.78; Al 2.07 2.99 5.25; Ni -2.08 0.78 6.00; Ni 4.57 -0.98 4.43; Ni 2.71 -1.17 -5.77; Ni -2.07 -3.20 5.28; Al 2.04 -4.99 3.69; Ni -3.90 3.27 -4.16; Al -2.89 2.98 5.22; Ni 2.89 0.79 5.98; Ni 4.33 1.04 -4.99; Ni 2.89 -3.21 5.26; Al -1.23 5.21 4.45; Al 6.94 -0.30 -0.96; Ni 1.22 -1.44 6.76; Ni -5.35 -0.98 4.44; Ni 6.09 -0.73 -3.47; Al -1.26 -1.42 6.80; Al 0.21 2.81 -6.53; Al 0.20 -5.14 -5.03; Al -6.36 -0.71 -3.42; Ni 1.05 0.61 -7.32; Ni 1.04 -3.37 -6.53; Ni -2.26 2.81 -6.53; Al -1.43 0.61 -7.30; Al -1.44 -3.38 -6.54; Al -4.73 -1.15 -5.77; Ni -5.60 1.03 -4.98; Al -4.56 0.77 6.00; Ni 2.70 2.82 -6.54; Ni -0.59 5.01 -5.77; Al 5.19 -1.17 -5.75; Al 3.71 -1.42 6.76; Ni -3.74 -1.43 6.80; Ni 1.20 2.57 7.52; Al -1.27 2.55 7.54; Al 5.37 0.78 5.99; Al 3.53 0.61 -7.29; Al 3.52 -3.38 -6.51; Ni 1.23 -5.42 5.97; Ni -0.61 -1.60 -8.02; Al 0.40 4.77 6.77; Ni -3.91 0.62 -7.31; Ni -0.39 0.36 8.30; Ni -0.45 -3.63 7.51; Al 1.86 -1.60 -8.06; Al 2.08 0.34 8.24; Ni -2.08 4.76 6.75; Al 2.04 -3.65 7.53; Al -2.88 0.34 8.26; Al 3.69 2.54 7.55; Ni -3.76 2.56 7.51; Al -3.10 -1.59 -8.07; Ni -0.64 2.36 -8.85; Al 0.39 -1.87 9.05; Ni 4.35 -1.60 -8.01; Ni 1.04 4.59 -8.03; Al 1.85 2.36 -8.83; Al -1.45 4.59 -8.06; Ni 4.57 0.35 8.29; Ni 6.01 0.60 -7.30; Ni -2.09 -1.91 9.10; Al 0.25 0.19 -9.58; Al 0.19 -3.83 -8.82; Al -3.11 2.37 -8.82; Ni 2.87 -1.91 9.08; Al -6.39 0.61 -7.29; Ni -2.22 0.22 -9.60; Ni -5.35 0.35 8.30; Ni -2.30 -3.82 -8.85; Ni 2.74 0.22 -9.60; Ni 2.66 -3.82 -8.85; Ni -0.43 4.28 9.09; Al 0.35 2.09 9.87; Al 0.42 -5.85 8.24; Ni -2.17 2.12 9.81; Al -4.57 -1.87 9.06; Ni 2.79 2.11 9.81; Al -1.49 -2.06 -10.24; Ni 0.95 -2.09 -10.30; Ni 1.32 -0.09 10.49; Al -1.22 -0.03 10.52; Al 5.35 -1.87 9.04; Ni 1.13 -4.07 9.80; Al -4.72 0.19 -9.58; Al -1.31 -4.10 9.87; Al 5.21 0.19 -9.57; Al 3.47 -2.05 -10.23; Al 0.16 4.13 -10.24; Al -4.61 2.09 9.86; Ni -3.64 -0.08 10.49; Al 3.74 -0.04 10.52; Ni -4.02 -2.09 -10.31; Ni -2.36 4.09 -10.31; Ni 1.08 1.97 -11.17; Al -1.39 1.93 -11.28; Ni -0.49 -2.34 11.30; Ni -0.59 -0.38 -11.75; Al 2.00 -2.44 11.37; Al 1.89 -0.33 -11.74; Ni -0.57 -4.21 -11.17; Ni -7.18 0.22 -9.60; Al 3.57 1.93 -11.28; Ni -3.88 1.97 -11.17; Ni 1.17 3.85 11.31; Al -2.96 -2.44 11.38; Al -1.31 3.75 11.37; Al -3.07 -0.33 -11.74; Al -6.18 -0.03 10.52; Al 1.91 -4.26 -11.28; Ni 6.28 -0.09 10.48; Ni 4.47 -2.34 11.30; Ni 4.37 -0.38 -11.75; Al 1.92 1.71 12.30; Al 0.36 -0.51 12.60; Al -3.04 1.71 12.30; Ni -2.13 -0.56 12.60; Ni -0.64 1.64 12.75; Ni 2.83 -0.56 12.60; Ni -5.55 -0.38 -11.75; Al 0.27 -4.48 12.30; Ni 1.11 -2.52 -12.82; Al -1.32 -2.55 -12.85; Al 0.34 3.63 -12.85; Al -4.60 -0.51 12.60; Ni -2.19 3.66 -12.82; Ni 4.32 1.64 12.75; Al 3.64 -2.55 -12.85; Al 6.85 -0.33 -11.74; Ni -3.85 -2.52 -12.82; Al 5.32 -0.51 12.60; Ni -0.48 5.63 12.60; Ni -5.60 1.64 12.75"}, "run_times": ["relaxations with the learned potential PET-MAD, which propose the guest's sites, 3 runs (128 to 204 atoms): 100 to 507 s each on 16 vCPUs (AMD EPYC).", "r²SCAN relaxation, 4 runs (128 atoms): 86 to 270 s each on 8 vCPUs (AMD EPYC).", "r²SCAN single point, with a search for lower electronic states, in the DFT code, 11 runs (128 to 204 atoms): 30 to 76 s each on one H200.", "PBEsol stresses of the perfect crystal, for its lattice, in the DFT code (2 atoms): 5 s on 16 vCPUs (AMD EPYC).", "PBEsol single point, with a search for lower electronic states, in the DFT code (128 atoms): 20 s on one H100.", "PBEsol single point, with a search for lower electronic states, in the DFT code, 3 runs (128 to 204 atoms): 56 to 831 s each on 16 vCPUs (AMD EPYC).", "RPBE stresses of the perfect crystal, for its lattice, in the DFT code (2 atoms): 7 s on 16 vCPUs (AMD EPYC).", "RPBE single point, with a search for lower electronic states, in the DFT code, 4 runs (128 to 204 atoms): 20 to 34 s each on one H200.", "RPBE single point, with a search for lower electronic states, in the DFT code, 3 runs (128 to 204 atoms): 88 to 857 s each on 16 vCPUs (AMD EPYC, Intel Xeon).", "r²SCAN relaxation, 8 runs (204 atoms): 12 to 32 s each on one H200.", "r²SCAN relaxation, 12 runs (204 atoms): 144 to 517 s each on 16 vCPUs (AMD EPYC, Intel Xeon).", "r²SCAN single point, with a search for lower electronic states, in the DFT code, 2 runs (204 atoms): 1,426 to 1,435 s each on 16 vCPUs (AMD EPYC, Intel Xeon).", "PBEsol single point, with a search for lower electronic states, in the DFT code, 3 runs (204 atoms): 21 to 28 s each on one H200."]}